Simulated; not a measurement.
{"formula": "Sn", "space_group": "Fd-3m", "property": "the band gap as a Kohn–Sham gap plus an explicit derivative discontinuity", "method": {"name": "the GLLB-SC potential, starting from the crystal as relaxed in r²SCAN", "program": "GPAW 26.7.0", "run_in": "GLLB-SC", "in_general": "Kuisma and colleagues' potential (2010) models exact exchange, and jumps when an electron is added. It runs self-consistently on the ground state's structure, in any antiferromagnetic order, without spin–orbit coupling. Against measured gaps (Tran and Blaha's list, 2017), at measured cells, ours err by 0.35 eV without bias for 29 common s–p semiconductors. They average 0.8 eV too high for 19 wide-gap insulators, and 0.9 too low for four copper(I) compounds. GPAW gives the levels and the discontinuity, and our own scripts find the band edges. Any check in JDFTx uses pseudopotentials from an atomic solver of our own, since it can't read GPAW's files."}, "structure": {"origin_choice": 2, "cell": {"a": 6.566}, "sites": [["Sn", "8a", 0.125, 0.125, 0.125]], "relaxed_in": "r²SCAN", "starting_structure": "a measured one from the Crystallography Open Database"}, "values": {"band_gap_in_GLLB-SC_in_eV": 0, "excess_of_the_least_direct_gap_over_the_band_gap_in_GLLB-SC_in_eV": null}, "notes_on_the_results": {"notes": ["Band gap in GLLB-SC, by GPAW, on the structure that r²SCAN gave: none, as the valence and conduction bands overlap, by at least 0.07 eV. The valence bands' top is at Γ, and the conduction bands' bottom at L. The bands cross or nearly do, for instance at Γ.", "With no gap between the Kohn–Sham levels, there is no derivative discontinuity to add.", "Band gap in r²SCAN itself, by our DFT code in the ground state: none, or under 0.05 eV, as the valence and conduction bands touch or nearly do. Both edges are at Γ. The bands cross or nearly do, for instance at Γ."]}, "run_times": {"this_calculation": ["GPAW, GLLB-SC ground state and band-edge search (2 atoms, 7×7×7 k-mesh): 51 s on 16 vCPUs (AMD EPYC)."]}}